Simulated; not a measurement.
{"step": "MoO(C6H6)* → Mo(C6H6)* + O*", "covered_by": "O*, 12 in the cell, or 10.7 a nm²", "abbreviations": {"C6H6": "benzene, C6H6"}, "face": "Mo(110)", "about": "Part of a network of reactions for the thermal atomic layer deposition of Mo on itself. The slab was cut from the crystal at rev-vdW-DF2's lattice (a = 3.149 Å), and is 6.7 Å thick, with its lowest 50% of atoms held. In rev-vdW-DF2's tests of this slab with Cl, CO and an adatom, a finer k-mesh than the energies' moved an energy of adsorption by up to 0.03 eV (1.5%), a wider cell (where the site was the same) by 0.02 eV (0.8%), and more held layers by 0.02 eV (0.9%), where the percentages are of those energies' mean size. ", "method": "Plane-wave PAW DFT in our DFT code. rev-vdW-DF2 made the structures and vibrations, from starts that learned potentials proposed, and r²SCAN+rVV10, optB88-vdW and RPBE are single points on those structures. optB88-vdW is close kin to rev-vdW-DF2, so their agreement shows little. RPBE has no dispersion, so it binds large fragments too weakly, to the slab and to each other. A star marks what is adsorbed. Energies are electronic, with no zero-point energy unless they say so. PET-MAD ran with D3 dispersion. The slab is Mo64, with its lowest 32 atoms held, in a cell of 1.12 nm² by 25 Å, with a dipole correction. Its k-mesh is 2×2 shifted for structures and 3×3 for energies, which are extrapolated from a Gaussian smearing of 0.2 eV. Each energy had a search for lower electronic states. rev-vdW-DF2's also tested for a magnet, and the other methods have spin only where it found one. In a bond or a structure the slab's atoms are marked (s) and the layer's (l), and z is from the slab's highest atom under the layer alone. Atoms count as bonded within 1.22 times the sum of their covalent radii plus 0.1 Å, and hollows of different stacking aren't told apart. Wavenumbers are with the slab held still, so by the reduced mass the stretch of a bond to one of its atoms is too low, by up to about half where that atom is much the lighter. The layer is held still too, so the stretch of a heavy atom's bond to one of its light atoms can be several times too low. The layer's copies are spectators, and whatever the equation names is added to them. Every structure has that same count, which stay whole on the slab but are arranged anew, and its energy is taken against the layer alone, as its own search arranged it, which needn't be the lowest way. What is added can squeeze the spectators into the rest of a small cell, which can cost more than on a wide face at this coverage. Only a metal atom that is added, bare or in a complex, may bond to spectators, and not if one of its ligands is their like. Any other bond to one counts as another species, and so as another step. Whether such a layer would form, or last at a process's temperature, isn't tested here. Each reactant and product is at its lowest found, in a cell of its own with the whole layer.", "the_layer_alone_in_rev-vdW-DF2": {"copies_by_their_bonds": {"O to 3 Mo": 11, "O to 4 Mo": 1}}, "search": "The learned potential PET-MAD began 18 scans and 40 guesses with the bonds half made, tried tops in 64 further arrangements of the spectators, and refined the lowest. Another search began from a low pose of MoO(C6H6)* that DFT had relaxed, and DFT also tried pulling that apart. DFT tried only the lowest few paths, and a lower one may exist. Moves between sites, of the spectators too, are taken to be faster than the step.", "known_errors": ["Against 15 barriers of small molecules on Ru, Rh, Ir and NiAl, derived from measurements (three are those of functionals that match molecular beams, one of them RPBE), the mean absolute error was 0.41 eV (46% of the mean size) in rev-vdW-DF2, 0.50 (55%) in r²SCAN+rVV10, 0.35 (39%) in optB88-vdW and 0.16 (18%) in RPBE. On average rev-vdW-DF2 put the 7 from the gas 0.56 eV (77%) too low, the 5 splittings on the surface 0.29 eV (31%) too low and the 3 recombinations 0.28 eV (22%) too high. In rev-vdW-DF2, 29 differences between them of over 0.2 eV (0.87 on average) were 58% off, and 86% had the right sign. So rev-vdW-DF2 missed our pass mark (0.2 eV and 25%, with differences under 50% off and 85% right in sign). RPBE met it. Trends between faces are barely tested. No measured case had a halogen, a precursor or a large ligand, or was on Mo or a silicide.", "In all 26 whole reactions that were checked against tabulated enthalpies (of metal halides, carbonyls and RuO₄), all four methods put the way from the gaseous precursor to the film too far uphill, by a mean 1.6 to 1.9 eV a molecule (47% to 57% of the mean size). Their spread doesn't show this error, and how it's shared among the steps is unknown.", "That check is of clean faces. Among spectators only two values were checked, water's binding among O on Ru and CO's barrier to burning among O on Rh (with 0.44 of a layer, against the measured 0.5), and the mean absolute error was 0.18 eV (20% of the mean size) in rev-vdW-DF2, 0.33 (37%) in r²SCAN+rVV10, 0.18 (21%) in optB88-vdW and 0.27 (30%) in RPBE. These are too few for a pass.", "A lower arrangement may exist. A fragment that is no step's reactant has seldom had such a start.", "Of 161 random states and tops on covered faces, a search twice as long from another seed found one lower by over 0.1 eV for 29 (18%), by 1.12 eV at most, and only a higher one for 25. It found one for 1 of the 2 that had none.", "In 14 random cases with no spin in the narrower cells, VASP's r²SCAN+rVV10 gave the saddles' heights over their two ends within 0.008 eV of this program's on average (1.0% of their mean size), and 0.04 eV at worst."], "outcome": "The top is a saddle that was converged on DFT's forces, with a negative curvature along its mode. DFT relaxations from its two sides gave the structures before and after it. Those could stop at 0.05 eV/Å, so either may be a shelf and no true minimum.", "top_above_the_reactants_eV": {"covered": {"r²SCAN+rVV10": 1.86, "optB88-vdW": 1.67, "RPBE": 1.88}, "clean": {"rev-vdW-DF2": 0.86, "r²SCAN+rVV10": 0.89, "optB88-vdW": 0.83, "RPBE": 0.8}}, "rise_of_the_top_from_the_clean_face_eV": {"r²SCAN+rVV10": 2.21, "optB88-vdW": 1.82, "RPBE": 1.88, "signs": "agree"}, "rates": {"about": "By transition-state theory, at kT/h over the highest in free energy of the top and the two sides, with no tunnelling, diffusion or count of equivalent paths. Where two fragments meet, a constant is per site, and is to be multiplied by both coverages. The adsorbate's atoms vibrate harmonically on a rigid slab, with imaginary modes and those under 50 cm⁻¹ raised to that, which understates the entropy of what is loosely bound. They leave out the layer's own vibrations and the entropy of its arrangements. The products apart have no energy here, so no rise to them is counted.", "°C": [200, 300, 400], "forward": {"rev-vdW-DF2_zero_point_change_to_the_top_eV": -0.04, "rev-vdW-DF2_prefactor_over_the_top_at_300_°C_per_s": "1.2e+13", "log10_rate_constant_per_s": {"rev-vdW-DF2": [-4.8, -1.7, 0.6], "r²SCAN+rVV10": [-6.4, -2.9, -0.5], "optB88-vdW": [-4.3, -1.3, 0.9], "RPBE": [-6.6, -3.1, -0.7], "range": [2.3, 1.8, 1.6], "range_without_RPBE": [2.1, 1.6, 1.4]}}}, "in_rev-vdW-DF2": {"apart": {"MoO(C6H6)*": "Mo to 4 Mo; O to 3 Mo", "O*": "O to 3 Mo"}, "along_the_path": {"before": {"eV_against_the_top_on_the_structures_mesh": -0.91, "parting_Mo1–O14_Å": 2.08, "bonded": "Mo to 4 Mo; O to 3 Mo"}, "top": {"eV_against_the_top_on_the_structures_mesh": 0.0, "parting_Mo1–O14_Å": 2.88, "bonded": "Mo to 4 Mo; O to 4 Mo"}, "after": {"eV_against_the_top_on_the_structures_mesh": -0.26, "parting_Mo1–O14_Å": 3.22, "bonded": "Mo to 4 Mo; O to 4 Mo"}}, "at_the_top": {"bonds_to_the_slab_Å": {"Mo1–Mo(s)": [2.49, 2.52, 2.74, 2.77], "O14–Mo(s)": [2.1, 2.13, 2.15, 2.17]}, "own_bonds_Å": {"Mo1–C2": 2.46, "Mo1–C4": 2.44, "C2–C4": 1.42, "Mo1–C6": 2.44, "C4–C6": 1.42, "Mo1–C8": 2.39, "C6–C8": 1.41, "Mo1–C10": 2.36, "C8–C10": 1.42, "Mo1–C12": 2.4, "C2–C12": 1.41, "C10–C12": 1.42}, "bader_charge_e": -0.53, "bader_charges_e": {"Mo1": 0.55, "C2": -0.07, "C4": -0.09, "C6": -0.09, "C8": -0.09, "C10": -0.12, "C12": -0.1, "O14": -1.07}, "work_function_eV": {"the_layer_alone": 5.94, "with_it": 4.63}, "wavenumbers_cm-1": "62i 50 69 79 110 151 208 253 272 332 376 384 395 421 583 585 624 749 853 855 923 931 960 964 992 998 1010 1135 1139 1140 1320 1338 1427 1432 1480 1492 3097 3100 3102 3113 3118 3125", "to_the_nearest_spectators_Å": ["O14–O(l) 2.50", "H5–O(l) 2.74", "O14–O(l) 2.79"], "structure_Å": "Mo1 0.00 0.00 1.73; C2 -0.27 1.69 3.49; H3 -0.10 2.76 3.35; C4 -1.56 1.15 3.22; H5 -2.37 1.82 2.94; C6 -1.79 -0.24 3.36; H7 -2.77 -0.66 3.17; C8 -0.72 -1.10 3.72; H9 -0.89 -2.18 3.77; C10 0.57 -0.57 3.94; H11 1.41 -1.24 4.17; C12 0.79 0.83 3.84; H13 1.79 1.24 3.96; O14 2.74 0.38 0.90; Mo(s) -1.23 -1.24 -0.09; Mo(s) -1.43 1.51 -0.06; Mo(s) 1.43 -1.07 0.00; Mo(s) 1.27 1.59 -0.15; Mo(s) 4.15 -1.04 0.16; Mo(s) 4.06 1.60 -0.18; O(l) 2.76 -2.11 1.12; O(l) -3.93 3.16 1.12; O(l) 5.53 0.37 0.89"}}, "notes": ["Mo(C6H6)* is bonded to a spectator, which the reactant and the top weren't allowed to be. So the two sides aren't alike, and no energy or rate is taken from the products.", "MoO(C6H6)* is bound differently on the clean face (Mo to 4 Mo; C to 2 Mo (×3); C to 1 Mo (×3); O to 3 Mo), so the two faces' values are of unlike states.", "The two faces' tops are bound in unlike ways, so their difference includes a change of path."], "doubts": ["Some of these results are doubtful; see the notes after them."], "notes_on_the_results": {"doubts": ["MoO(C6H6)* on the clean face has a ring that lies on the slab, and holds its Mo by only one carbon, so it's well on the way to splitting."]}, "run_times": ["a search for a fragment's layers with the learned potential PET-MAD (89 atoms): 1,288 s on 16 vCPUs (AMD EPYC).", "anneals by molecular dynamics, and relaxations with a learned potential, and not DFT (76 atoms): 125 s on one shared H100.", "relaxations with a learned potential, and not DFT (76 atoms): 2 s on one shared H100.", "rev-vdW-DF2 relaxation of a slab in our DFT code, 5 runs (76 atoms): 40 to 66 s each on 16 vCPUs (AMD EPYC).", "rev-vdW-DF2 single point on a slab in our DFT code, with a search for lower electronic states, 4 runs (76 to 90 atoms): 20 to 328 s each on 16 vCPUs (AMD EPYC).", "a search for a fragment's poses with the learned potential PET-MAD (78 atoms): 814 s on 16 vCPUs (AMD EPYC).", "a search for a step's saddles with the learned potential PET-MAD, 3 runs (78 to 90 atoms): 654 to 1,172 s each on 16 vCPUs (AMD EPYC).", "a search for a fragment's poses among spectators with the learned potential PET-MAD (90 atoms): 499 s on 16 vCPUs (Intel Xeon).", "rev-vdW-DF2 search for a saddle and its ends in our DFT code, with the learned potential PET-MAD choosing the steps, 3 runs (90 atoms): 564 to 2,441 s each on 16 vCPUs (AMD EPYC, Intel Xeon).", "r²SCAN+rVV10 single point on a slab in our DFT code, with a search for lower electronic states, 2 runs (76 to 90 atoms): 150 to 222 s each on 16 vCPUs (AMD EPYC).", "optB88-vdW single point on a slab in our DFT code, with a search for lower electronic states, 2 runs (76 to 90 atoms): 68 to 125 s each on 16 vCPUs (AMD EPYC, Intel Xeon).", "RPBE single point on a slab in our DFT code, with a search for lower electronic states, 2 runs (76 to 90 atoms): 35 to 66 s each on 16 vCPUs (AMD EPYC, Intel Xeon).", "rev-vdW-DF2 force constants of an adsorbate by finite differences in our DFT code, 3 runs (90 atoms): 457 to 648 s each on 16 vCPUs (AMD EPYC, Intel Xeon)."]}